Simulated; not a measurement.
{"material": "amorphous SiO₂/largely crystalline HfO₂ with an oxide layer of 75% Sn and 25% Ag", "family": "dipole layers between amorphous silica and largely crystalline hafnia", "design": {"dopant": "Sn", "codopant": "Ag", "share": 25}, "added_cations_1e14_per_cm2": {"Ag": 1.81, "Sn": 5.44}, "method": "Learned potentials made this structure. NEP89 quenched the two films, and PET-MAD relaxed them, and then, with every mass set to 25 u, melted the middle of the stack at 5000 K, held it at 3200 K for 4.5 ps, cooled it to 1400 K in 9 ps and then to 100 K, and relaxed it. r²SCAN at 500 eV (PAW, Γ point, dipole correction) then relaxed it for up to 12 steps, towards 0.12 eV/Å. Atoms tagged 0 stayed where the potentials put them, and those tagged 2 moved as one body. The undoped stacks' and crystalline oxides' values were calculated beforehand in the DFT code, with the same PAW files. A threshold shift is the vacuum step of a blank, which is the same stack with a layer of HfO₂, less this stack's.", "check_against_measurements": "This method missed its check: for six elements, differences between mean shifts were 0.32 V off, where 0.25 was allowed and predicting no change gives 0.44. That supports a large change's direction, and not its size. The other quantities are unchecked. No measured shift was compared for Ag. No measured shift was compared for Sn.", "limits": "There is no silicon channel, gate metal or fixed charge, and the layer was put at the interface by hand. The potentials have no explicit long-range electrostatics. PET-MAD's energies favour large dipoles more than r²SCAN's do, so it probably exaggerates differences between layers. The slab's free faces can set its gap. The melt's height is fixed by an assumed volume for each oxide, which the added thickness mostly repeats.", "note": "This is one small glass. Its step scatters from glass to glass by 0.6 to 1.2 V, depending on the layer, so only the mean of many is a prediction. A state's shares are as the DFT code divides it among the atoms, and another division would give other shares.", "zero_of_the_shifts": "The blank only adds HfO₂ to HfO₂, which should shift nothing, yet its vacuum step lies 0.26 ± 0.05 V from that of the stack with no layer, for an unknown cause. So the zero of these shifts is unsure by about that much, and those from the blank were mostly more negative than the measured ones. This layer's mean shift is negative from the blank and positive from the stack with no layer, so the calculation doesn't show which way it moves a threshold.", "threshold_shift_of_all_cells_V": {"mean": -0.268, "standard_error": 0.071, "cells": 116, "mean_from_the_stack_with_no_layer": 0.018}, "r2SCAN": {"vacuum_step_hafnia_less_silica_eV": -1.819, "slab_gap_eV": 2.071, "highest_filled_state_shares": {"O": 0.42, "Si": 0.0, "Hf": 0.03, "Sn": 0.0, "Ag": 0.54}, "lowest_empty_state_shares": {"O": 0.57, "Si": 0.01, "Hf": 0.06, "Sn": 0.28, "Ag": 0.07}, "threshold_shift_V": 1.046, "largest_force_left_eV_per_angstrom": 0.095, "dopants": {"Ag": {"effective_coordination_number": 2.46, "oxygen_bond_angstrom": 2.2, "share_of_its_oxygens_on_Si": 0.5, "share_of_its_oxygens_on_Hf": 0.75}, "Sn": {"effective_coordination_number": 4.94, "oxygen_bond_angstrom": 2.021, "share_of_its_oxygens_on_Si": 0.21, "share_of_its_oxygens_on_Hf": 0.75}}, "Si_O_Si_bridges": 44, "oxygens_on_one_Si": 8, "O_O_bonds": 0}, "structure_from_the_learned_potentials": {"cell_angstrom": [10.5, 10.5, 29.0], "elements": "O O O O O O Si O O O O Si O Si O O O O O O Si Si O O O Si O O Si Si O O Si O O O Si Si O O O Si O Si O Si O O O O O Si Si Si O O Si Si O Si O Si O Si O O O Si O O O Si O O O Hf O O O Hf Hf Hf O O O Hf Hf O O O O O O O O O O O Hf O O Hf O Hf O Hf O O Hf Hf O O Hf O O Hf Hf Hf O O O O O Hf Hf Hf O O O O O O Hf O O O Hf Hf O O Hf Hf O O O O Sn Ag O Sn O Ag Sn O O O O O Sn O Sn O O Sn O", "tags": "100011010110110101000100011010111101001101001011100110001101101100100010121122221211212212122221111112212112212121122112222121111212211211122212111111111111111111111", "positions_angstrom": [[0.067, 1.574, 14.722], [0.661, 9.747, 8.1], [6.392, 0.08, 5.836], [7.056, 6.276, 7.725], [9.072, 1.383, 11.736], [6.57, 4.616, 9.793], [3.548, 4.322, 8.347], [0.252, 9.973, 12.679], [1.014, 5.761, 5.477], [2.142, 8.701, 10.02], [9.526, 8.91, 15.246], [2.032, 4.522, 5.776], [3.193, 6.986, 11.504], [6.364, 9.214, 9.826], [0.21, 8.219, 5.982], [8.513, 1.941, 9.315], [8.786, 9.761, 6.825], [3.616, 5.324, 9.596], [6.623, 9.384, 8.25], [3.448, 2.837, 8.994], [7.683, 5.137, 8.656], [3.437, 8.513, 10.983], [4.848, 4.446, 7.378], [6.923, 8.059, 5.9], [3.56, 4.6, 5.124], [10.342, 6.227, 9.489], [7.399, 4.843, 12.373], [0.083, 6.417, 7.889], [1.632, 10.073, 9.345], [8.781, 2.547, 7.85], [7.36, 8.006, 10.277], [2.517, 4.457, 11.993], [3.504, 0.546, 12.927], [3.37, 9.632, 12.157], [0.452, 0.403, 5.722], [4.975, 4.024, 12.138], [10.4, 6.648, 6.279], [6.131, 1.59, 6.403], [1.135, 5.556, 10.161], [8.532, 8.069, 12.546], [1.228, 3.154, 5.327], [3.536, 3.382, 12.662], [7.602, 1.926, 6.962], [0.953, 1.858, 6.288], [10.096, 7.522, 10.403], [5.069, 4.354, 5.771], [8.905, 5.517, 9.666], [4.866, 8.734, 10.226], [6.807, 2.503, 11.272], [2.431, 1.623, 6.898], [10.278, 2.245, 7.342], [10.191, 0.239, 11.413], [7.803, 1.408, 10.682], [3.51, 1.493, 8.09], [5.62, 2.829, 5.451], [5.017, 1.381, 7.556], [8.002, 4.713, 13.874], [6.41, 4.047, 11.347], [8.871, 6.285, 5.792], [2.603, 5.603, 10.852], [0.906, 0.598, 10.381], [7.275, 6.494, 6.134], [7.449, 3.424, 14.792], [8.799, 8.272, 10.967], [2.263, 4.556, 7.388], [8.531, 4.134, 7.718], [6.783, 0.134, 10.51], [10.399, 9.663, 6.655], [6.222, 5.468, 5.379], [3.064, 0.186, 8.899], [9.224, 9.767, 10.543], [7.186, 9.444, 6.714], [5.475, 9.668, 18.715], [4.073, 10.273, 23.863], [6.059, 6.811, 18.125], [7.346, 0.302, 18.377], [9.309, 2.626, 21.862], [7.569, 7.833, 23.818], [7.575, 10.276, 23.866], [5.82, 3.874, 23.446], [5.78, 3.011, 19.778], [7.572, 1.216, 22.341], [1.202, 0.225, 16.548], [9.319, 1.017, 18.338], [4.071, 2.58, 23.813], [0.736, 0.115, 18.567], [4.075, 6.46, 22.34], [9.322, 0.096, 22.052], [0.644, 1.514, 20.184], [4.07, 5.023, 23.871], [7.885, 9.054, 19.245], [2.315, 2.62, 21.86], [0.575, 5.02, 23.876], [9.317, 7.874, 21.86], [5.824, 0.097, 22.048], [7.497, 1.384, 20.205], [0.245, 3.897, 19.523], [5.84, 4.331, 18.153], [2.26, 3.12, 19.732], [7.705, 3.91, 19.875], [0.308, 8.558, 18.004], [5.825, 9.125, 23.438], [5.818, 2.624, 21.858], [4.076, 5.618, 18.21], [7.57, 5.025, 23.875], [9.266, 2.554, 19.744], [3.26, 3.157, 14.28], [0.565, 2.578, 23.816], [9.319, 3.875, 23.45], [6.02, 7.984, 19.703], [5.824, 5.344, 22.056], [4.061, 4.127, 19.892], [7.572, 6.463, 22.346], [4.093, 7.07, 20.072], [4.043, 1.584, 20.197], [2.326, 9.122, 23.438], [0.576, 6.457, 22.343], [8.032, 8.016, 14.391], [2.64, 9.838, 19.015], [2.331, 7.869, 21.854], [7.565, 2.582, 23.818], [4.079, 7.831, 23.811], [9.324, 5.348, 22.063], [2.122, 8.021, 19.752], [4.072, 1.211, 22.338], [9.503, 7.854, 19.701], [0.657, 6.682, 20.217], [4.051, 5.468, 16.291], [5.821, 1.701, 18.27], [0.581, 7.828, 23.81], [4.043, 0.815, 16.338], [2.324, 5.342, 22.053], [9.323, 9.127, 23.443], [1.873, 8.534, 14.898], [9.588, 4.394, 13.977], [0.573, 10.269, 23.869], [2.142, 1.946, 15.732], [4.058, 0.615, 18.405], [2.709, 7.285, 17.916], [2.32, 0.094, 22.05], [0.571, 1.21, 22.343], [2.321, 3.874, 23.446], [0.406, 9.315, 20.198], [5.825, 7.873, 21.854], [3.341, 1.879, 12.01], [7.183, 0.313, 16.381], [5.591, 0.081, 15.297], [5.332, 3.91, 15.399], [7.686, 6.108, 14.678], [0.572, 10.06, 14.61], [5.015, 0.663, 13.551], [4.918, 7.114, 15.379], [0.287, 4.845, 17.722], [2.37, 1.886, 18.095], [9.288, 6.285, 18.308], [2.237, 4.689, 18.362], [8.9, 3.834, 17.382], [0.773, 3.304, 16.409], [7.55, 5.329, 18.421], [0.458, 5.986, 16.145], [9.457, 3.059, 15.454], [6.181, 8.753, 14.742], [2.391, 0.605, 14.131], [1.306, 7.665, 16.502], [7.601, 6.704, 20.24]]}, "structure_after_r2SCAN": {"cell_angstrom": [10.5, 10.5, 29.0], "elements": "O O O O O O Si O O O O Si O Si O O O O O O Si Si O O O Si O O Si Si O O Si O O O Si Si O O O Si O Si O Si O O O O O Si Si Si O O Si Si O Si O Si O Si O O O Si O O O Si O O O Hf O O O Hf Hf Hf O O O Hf Hf O O O O O O O O O O O Hf O O Hf O Hf O Hf O O Hf Hf O O Hf O O Hf Hf Hf O O O O O Hf Hf Hf O O O O O O Hf O O O Hf Hf O O Hf Hf O O O O Sn Ag O Sn O Ag Sn O O O O O Sn O Sn O O Sn O", "tags": "100011010110110101000100011010111101001101001011100110001101101100100010121122221211212212122221111112212112212121122112222121111212211211122212111111111111111111111", "positions_angstrom": [[0.492, 1.662, 14.565], [0.661, 9.747, 8.1], [6.392, 0.08, 5.836], [7.056, 6.276, 7.725], [9.079, 1.4, 11.75], [6.603, 4.638, 9.792], [3.548, 4.322, 8.347], [0.399, 10.063, 12.578], [1.014, 5.761, 5.477], [2.122, 8.745, 10.04], [10.103, 8.922, 15.17], [2.032, 4.522, 5.776], [3.225, 7.042, 11.474], [6.389, 9.229, 9.822], [0.21, 8.219, 5.982], [8.521, 1.956, 9.323], [8.786, 9.761, 6.825], [3.624, 5.37, 9.555], [6.623, 9.384, 8.25], [3.448, 2.837, 8.994], [7.683, 5.137, 8.656], [3.48, 8.552, 10.91], [4.848, 4.446, 7.378], [6.923, 8.059, 5.9], [3.56, 4.6, 5.124], [10.357, 6.223, 9.478], [7.679, 4.888, 12.313], [0.083, 6.417, 7.889], [1.625, 10.104, 9.33], [8.781, 2.547, 7.85], [7.396, 8.061, 10.346], [2.663, 4.487, 11.944], [3.878, 0.648, 12.724], [3.546, 9.755, 11.992], [0.452, 0.403, 5.722], [5.183, 4.277, 12.142], [10.4, 6.648, 6.279], [6.131, 1.59, 6.403], [1.145, 5.579, 10.197], [8.77, 8.113, 12.536], [1.228, 3.154, 5.327], [3.796, 3.508, 12.554], [7.602, 1.926, 6.962], [0.953, 1.858, 6.288], [10.12, 7.568, 10.306], [5.069, 4.354, 5.771], [8.921, 5.517, 9.664], [4.893, 8.689, 10.119], [6.858, 2.556, 11.308], [2.431, 1.623, 6.898], [10.278, 2.245, 7.342], [10.239, 0.32, 11.358], [7.809, 1.43, 10.688], [3.51, 1.493, 8.09], [5.62, 2.829, 5.451], [5.017, 1.381, 7.556], [8.409, 4.774, 13.755], [6.593, 4.131, 11.353], [8.871, 6.285, 5.792], [2.64, 5.655, 10.825], [0.91, 0.706, 10.294], [7.275, 6.494, 6.134], [7.915, 3.447, 14.657], [8.873, 8.326, 10.941], [2.263, 4.556, 7.388], [8.531, 4.134, 7.718], [6.778, 0.163, 10.511], [10.399, 9.663, 6.655], [6.222, 5.468, 5.379], [3.064, 0.186, 8.899], [9.27, 9.825, 10.514], [7.186, 9.444, 6.714], [6.107, 9.912, 18.358], [4.696, 10.551, 23.505], [6.683, 7.06, 17.751], [7.968, 0.547, 18.013], [9.933, 2.904, 21.503], [8.192, 8.111, 23.459], [8.198, 10.554, 23.508], [6.444, 4.152, 23.087], [6.389, 3.251, 19.423], [8.195, 1.493, 21.982], [1.757, 0.315, 16.313], [9.931, 1.263, 17.982], [4.694, 2.858, 23.454], [1.332, 0.324, 18.304], [4.699, 6.738, 21.981], [9.946, 0.374, 21.694], [1.253, 1.783, 19.838], [4.693, 5.301, 23.513], [8.51, 9.289, 18.854], [2.939, 2.898, 21.502], [1.199, 5.298, 23.517], [9.94, 8.152, 21.502], [6.448, 0.375, 21.69], [8.112, 1.638, 19.836], [0.856, 4.157, 19.213], [6.456, 4.582, 17.82], [2.862, 3.366, 19.386], [8.298, 4.178, 19.574], [1.031, 8.691, 17.768], [6.448, 9.403, 23.08], [6.441, 2.901, 21.499], [4.677, 5.836, 17.862], [8.194, 5.303, 23.517], [9.86, 2.829, 19.37], [3.626, 3.276, 14.169], [1.189, 2.856, 23.458], [9.942, 4.153, 23.092], [6.636, 8.229, 19.327], [6.447, 5.622, 21.697], [4.671, 4.368, 19.527], [8.195, 6.741, 21.987], [4.719, 7.311, 19.714], [4.666, 1.844, 19.851], [2.949, 9.4, 23.08], [1.199, 6.735, 21.985], [8.519, 8.061, 14.413], [3.258, 10.092, 18.762], [2.955, 8.147, 21.495], [8.188, 2.86, 23.46], [4.702, 8.109, 23.453], [9.947, 5.626, 21.705], [2.735, 8.243, 19.374], [4.695, 1.489, 21.98], [10.113, 8.083, 19.352], [1.267, 6.918, 19.879], [4.578, 5.585, 15.964], [6.428, 1.943, 17.909], [1.204, 8.106, 23.452], [4.613, 0.954, 16.036], [2.947, 5.62, 21.695], [9.946, 9.404, 23.085], [2.39, 8.688, 14.528], [9.999, 4.466, 13.781], [1.197, 10.547, 23.51], [2.63, 2.09, 15.536], [4.673, 0.834, 18.086], [3.384, 7.536, 17.531], [2.944, 0.372, 21.691], [1.194, 1.488, 21.984], [2.945, 4.152, 23.087], [0.983, 9.56, 19.889], [6.448, 8.15, 21.495], [3.731, 2.02, 11.865], [7.812, 0.604, 16.003], [6.179, 0.301, 14.99], [5.818, 3.927, 15.223], [8.149, 6.138, 14.641], [1.026, 10.181, 14.413], [5.428, 0.642, 13.254], [5.367, 7.231, 14.969], [0.879, 5.063, 17.393], [2.987, 2.115, 17.754], [9.889, 6.527, 17.927], [2.823, 4.939, 18.045], [9.45, 4.021, 17.176], [1.244, 3.44, 16.177], [8.155, 5.575, 18.089], [1.108, 6.14, 15.794], [9.911, 3.136, 15.274], [6.718, 8.907, 14.702], [2.792, 0.76, 13.934], [1.906, 7.841, 16.161], [8.223, 6.954, 19.877]]}, "run_times": ["melt and quench of 2 cells with the learned potential PET-MAD, 64 runs (165 atoms): 2,189 to 5,012 s each on 4 vCPUs (AMD EPYC, Intel Xeon).", "r²SCAN relaxation, 127 runs (165 atoms): 136 to 1,533 s each on 16 vCPUs (AMD EPYC, Intel Xeon).", "HSE06 single point, 4 runs (165 atoms): 758 to 1,166 s each on 16 vCPUs (Intel Xeon)."]}